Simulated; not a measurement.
{"formula": "NdAg2Ge2", "space_group": "I4/mmm", "property": "electric field gradients and quadrupole couplings", "method": {"name": "r²SCAN", "program": "our DFT code", "known_error": "In our tests on 74 crystals, 83 quadrupole couplings of various elements lay typically 10% from the measured ones, and within 25% four times in five, though small ones can be far off."}, "notes": ["The gradients are for atoms at rest. Vzz is the tensor's principal value of largest size. A coupling is the size of eQVzz/h, for the isotope's tabulated quadrupole moment Q (Stone, IAEA, INDC(NDS)-0833, 2021).", "In our tests on five metals of lanthanides with 4f in the core, each relaxed in both codes, our DFT code's and VASP's gradients at atoms other than the lanthanide and Pt differed by up to a quarter, and small ones and their asymmetries by more.", "Any hyperfine field from the 4f moments of Nd is left out.", "The remaining notes are on the crystal's structure and ground state.", "Nd is calculated as trivalent, with its 4f electrons held in the core, so their moment and levels are left out. Its PAW file is pslibrary's, regenerated with an added f projector that was set by agreement with VASP."], "caution": "Some of these results are doubtful; see the notes after them.", "structure": {"cell": {"a": 4.285, "c": 11.049}, "sites": [["Nd", "2a", 0, 0, 0], ["Ag", "4d", 0, 0.5, 0.25], ["Ge", "4e", 0, 0, 0.39]], "relaxed_in": "r²SCAN", "starting_structure": "a calculated one from the Materials Project"}, "values": {"sites": {"Nd": {"Vzz_1e21_V_per_m2": null}, "Ag": {"Vzz_1e21_V_per_m2": -3.28, "asymmetry": 0.0}, "Ge": {"Vzz_1e21_V_per_m2": 5.17, "asymmetry": 0.0, "Vzz_axis": "along c (towards a neighbouring Ge)", "isotope": "73Ge", "quadrupole_coupling_size_MHz": 24.5, "highest_NQR_line_MHz": 4.08}}}, "ground_state": {"method": "r²SCAN", "program": "our DFT code", "energy_above_hull_meV_per_atom": 0, "magnetic_order_without_4f_moments": "none"}, "notes_on_the_results": {"notes": ["In 10²¹ V/m², Vzz comes out as +3.68 (asymmetry 0.00) at Nd. That isn't given as a value, since the 4f electrons are frozen as a round shell, which leaves out their own gradient.", "By Löwdin's projections, Ge's p orbital along the axis of Vzz holds 0.96 electrons, and the two across it 1.15 each on average. These counts move charge from anions to cations, so they compare only between sites with like neighbours, and to about 0.03 electron. In our tests an imbalance of under 0.2 electron followed the gradient poorly.", "At Ag, a coarser mesh of k-points may change the gradient by up to a quarter, or by 0.04 × 10²¹ V/m² where it is small."]}, "run_times": {"this_property": ["Our DFT code, r²SCAN single point with electric field gradients, 2 runs (5 atoms): 17 s (1,944 k-points) and 32 s (4,000 k-points) on 4 vCPUs (AMD EPYC).", "Our DFT code, r²SCAN single point (5 atoms, 864 k-points): 12 s on 4 vCPUs (AMD EPYC).", "Together these used 4.1 vCPU-minutes."]}}